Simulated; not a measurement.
{"series": "V on Mo in 2H-MoS₂", "what_changes": "the dopant's concentration, and with it the shape of its ordered array", "about": "These values are gathered from the members' own records, and the series may have further members that aren't given here. A pair of members is compared in the methods that have both. The methods disagree on it if two put it in opposite orders, each by more than any stated margin, and it's otherwise too close to tell if one is within that margin. Signs are counted likewise. A percentage is null where the mean size is within the margin. Agreement between methods doesn't show that they're right.", "quantities": [{"quantity": "free electrons for each dopant, with holes negative", "methods_and_checks": ["Plane-wave PAW calculations in VASP 6.6.1 (our patched build) of ordered supercells with the undoped lattice, on r²SCAN's structures (with rVV10 in a layered host), with no spin–orbit coupling. Our own script unfolds their bands onto the host's."], "members": [{"member": "2% of the Mo sites (3.7×10²⁰ cm⁻³)", "note": "In TASK the undoped host has a valley further into the gap than the edge that is followed.", "r²SCAN": -1.0, "TASK": -1.0, "LAK": -1.0}, {"member": "3.12% of the Mo sites (5.8×10²⁰ cm⁻³)", "note": "In TASK the undoped host has a valley further into the gap than the edge that is followed.", "HSE06": -1.0, "r²SCAN": -1.0, "TASK": -1.0, "LAK": -1.0}, {"member": "4.17% of the Mo sites (7.7×10²⁰ cm⁻³)", "note": "In TASK the undoped host has a valley further into the gap than the edge that is followed.", "HSE06": -1.0, "r²SCAN": -1.0, "TASK": -1.0, "LAK": -1.0}, {"member": "12.5% of the Mo sites (2.3×10²¹ cm⁻³)", "note": "In TASK the undoped host has a valley further into the gap than the edge that is followed.", "HSE06": -1.0, "r²SCAN": -1.0, "TASK": -1.0, "LAK": -1.0}], "agreement": {"margin": 0.15, "all methods": {"on_each_member's_sign": {"agree": 4, "disagree": 0}, "on_each_pair's_order": {"agree": 0, "disagree": 0, "too_close_to_tell": 6}}, "TASK against r²SCAN": {"on_each_member's_sign": {"agree": 4, "disagree": 0}, "on_each_pair's_order": {"agree": 0, "disagree": 0, "too_close_to_tell": 6}, "mean_difference": 0.0, "mean_absolute_difference_as_percent_of_the_mean_size": 0.0, "mean_absolute_difference_in_changes_between_members_as_percent_of_their_mean_size": null}, "LAK against r²SCAN": {"on_each_member's_sign": {"agree": 4, "disagree": 0}, "on_each_pair's_order": {"agree": 0, "disagree": 0, "too_close_to_tell": 6}, "mean_difference": 0.0, "mean_absolute_difference_as_percent_of_the_mean_size": 0.0, "mean_absolute_difference_in_changes_between_members_as_percent_of_their_mean_size": null}, "HSE06 against r²SCAN": {"on_each_member's_sign": {"agree": 3, "disagree": 0}, "on_each_pair's_order": {"agree": 0, "disagree": 0, "too_close_to_tell": 3}, "mean_difference": 0.0, "mean_absolute_difference_as_percent_of_the_mean_size": 0.0, "mean_absolute_difference_in_changes_between_members_as_percent_of_their_mean_size": null}}}, {"quantity": "the change in the gap between the host's band edges, at the undoped lattice, in eV", "methods_and_checks": ["Plane-wave PAW calculations in VASP 6.6.1 (our patched build) of ordered supercells with the undoped lattice, on r²SCAN's structures (with rVV10 in a layered host), with no spin–orbit coupling. Our own script unfolds their bands onto the host's. None of these functionals has the carriers' dynamical screening, which narrows a real doped crystal's gap, and only the hybrid has part of their exchange. The gap's narrowing by carriers missed our check: for Si in β-Ga₂O₃ and Zn in GaAs, HSE06 gave only about 12% of that inferred from measurements, and the meta-GGAs about 5%. It missed our check on the differences between one host's dopants. The array's shape matters. For 147 dopants in two shapes of cell, scaled to one concentration, r²SCAN's change of gap differed by a median of 0.012 eV (28% of it), and for one in ten by over 0.04 eV, or more than its own size. The edges are the host's own, at Γ and at 0.53 of the way from Γ to K, and each is the mean of any states that the dopant splits, at one k-point of the cell. Its own states, a split-off one or another valley may lie further into the gap."], "members": [{"member": "2% of the Mo sites (3.7×10²⁰ cm⁻³)", "note": "In TASK the undoped host has a valley further into the gap than the edge that is followed.", "r²SCAN": -0.028, "TASK": -0.035, "LAK": -0.032}, {"member": "3.12% of the Mo sites (5.8×10²⁰ cm⁻³)", "note": "In TASK the undoped host has a valley further into the gap than the edge that is followed.", "HSE06": -0.095, "r²SCAN": -0.038, "TASK": -0.049, "LAK": -0.043}, {"member": "4.17% of the Mo sites (7.7×10²⁰ cm⁻³)", "note": "In TASK the undoped host has a valley further into the gap than the edge that is followed.", "HSE06": -0.114, "r²SCAN": -0.046, "TASK": -0.06, "LAK": -0.053}, {"member": "12.5% of the Mo sites (2.3×10²¹ cm⁻³)", "note": "In TASK the undoped host has a valley further into the gap than the edge that is followed.", "HSE06": -0.243, "r²SCAN": -0.14, "TASK": -0.172, "LAK": -0.158}], "agreement": {"margin": 0.01, "all methods": {"on_each_member's_sign": {"agree": 4, "disagree": 0}, "on_each_pair's_order": {"agree": 4, "disagree": 0, "too_close_to_tell": 2}}, "TASK against r²SCAN": {"on_each_member's_sign": {"agree": 4, "disagree": 0}, "on_each_pair's_order": {"agree": 4, "disagree": 0, "too_close_to_tell": 2}, "mean_difference": -0.016, "mean_absolute_difference_as_percent_of_the_mean_size": 25.4, "mean_absolute_difference_in_changes_between_members_as_percent_of_their_mean_size": 22.7}, "LAK against r²SCAN": {"on_each_member's_sign": {"agree": 4, "disagree": 0}, "on_each_pair's_order": {"agree": 4, "disagree": 0, "too_close_to_tell": 2}, "mean_difference": -0.0085, "mean_absolute_difference_as_percent_of_the_mean_size": 13.5, "mean_absolute_difference_in_changes_between_members_as_percent_of_their_mean_size": 12.8}, "HSE06 against r²SCAN": {"on_each_member's_sign": {"agree": 3, "disagree": 0}, "on_each_pair's_order": {"agree": 2, "disagree": 0, "too_close_to_tell": 1}, "mean_difference": -0.076, "mean_absolute_difference_as_percent_of_the_mean_size": 101.8, "mean_absolute_difference_in_changes_between_members_as_percent_of_their_mean_size": 45.1}}}, {"quantity": "the change in the gap once the lattice is free, in eV", "methods_and_checks": ["Plane-wave PAW calculations in VASP 6.6.1 (our patched build) of ordered supercells with the undoped lattice, on r²SCAN's structures (with rVV10 in a layered host), with no spin–orbit coupling. Our own script unfolds their bands onto the host's. None of these functionals has the carriers' dynamical screening, which narrows a real doped crystal's gap, and only the hybrid has part of their exchange. The gap's narrowing by carriers missed our check: for Si in β-Ga₂O₃ and Zn in GaAs, HSE06 gave only about 12% of that inferred from measurements, and the meta-GGAs about 5%. It missed our check on the differences between one host's dopants. The array's shape matters. For 147 dopants in two shapes of cell, scaled to one concentration, r²SCAN's change of gap differed by a median of 0.012 eV (28% of it), and for one in ten by over 0.04 eV, or more than its own size. The edges are the host's own, at Γ and at 0.53 of the way from Γ to K, and each is the mean of any states that the dopant splits, at one k-point of the cell. Its own states, a split-off one or another valley may lie further into the gap. To that is added the undoped host's change of gap, in r²SCAN+rVV10, under the strain that would free the doped cell."], "members": [{"member": "2% of the Mo sites (3.7×10²⁰ cm⁻³)", "note": "In TASK the undoped host has a valley further into the gap than the edge that is followed.", "r²SCAN": -0.055, "TASK": -0.063, "LAK": -0.059}, {"member": "3.12% of the Mo sites (5.8×10²⁰ cm⁻³)", "note": "In TASK the undoped host has a valley further into the gap than the edge that is followed.", "HSE06": -0.136, "r²SCAN": -0.079, "TASK": -0.09, "LAK": -0.084}, {"member": "4.17% of the Mo sites (7.7×10²⁰ cm⁻³)", "note": "In TASK the undoped host has a valley further into the gap than the edge that is followed.", "HSE06": -0.164, "r²SCAN": -0.096, "TASK": -0.111, "LAK": -0.103}, {"member": "12.5% of the Mo sites (2.3×10²¹ cm⁻³)", "note": "In TASK the undoped host has a valley further into the gap than the edge that is followed.", "HSE06": -0.327, "r²SCAN": -0.224, "TASK": -0.255, "LAK": -0.241}], "agreement": {"margin": 0.01, "all methods": {"on_each_member's_sign": {"agree": 4, "disagree": 0}, "on_each_pair's_order": {"agree": 6, "disagree": 0}}, "TASK against r²SCAN": {"on_each_member's_sign": {"agree": 4, "disagree": 0}, "on_each_pair's_order": {"agree": 6, "disagree": 0}, "mean_difference": -0.0163, "mean_absolute_difference_as_percent_of_the_mean_size": 14.3, "mean_absolute_difference_in_changes_between_members_as_percent_of_their_mean_size": 13.9}, "LAK against r²SCAN": {"on_each_member's_sign": {"agree": 4, "disagree": 0}, "on_each_pair's_order": {"agree": 6, "disagree": 0}, "mean_difference": -0.00825, "mean_absolute_difference_as_percent_of_the_mean_size": 7.3, "mean_absolute_difference_in_changes_between_members_as_percent_of_their_mean_size": 7.8}, "HSE06 against r²SCAN": {"on_each_member's_sign": {"agree": 3, "disagree": 0}, "on_each_pair's_order": {"agree": 3, "disagree": 0}, "mean_difference": -0.076, "mean_absolute_difference_as_percent_of_the_mean_size": 57.1, "mean_absolute_difference_in_changes_between_members_as_percent_of_their_mean_size": 31.7}}}, {"quantity": "the Fermi level's depth into the valence band, in eV", "methods_and_checks": ["Plane-wave PAW calculations in VASP 6.6.1 (our patched build) of ordered supercells with the undoped lattice, on r²SCAN's structures (with rVV10 in a layered host), with no spin–orbit coupling. Our own script unfolds their bands onto the host's. The rise of the absorption edge, or of the Fermi level over the valence edge, missed our check: for 10 donors in oxides and GaN, HSE06's was always above the measured one, by a median of 0.24 eV, or 82%, and the meta-GGAs' by 0.23 to 0.29 eV. It had the right order in 39 of the 41 pairs of one lab's samples that differ by over 0.05 eV. Between two shapes of cell, for 120 donors and acceptors in r²SCAN, the dopant's effect on the Fermi level differed by a median of 0.006 eV (2% of its depth), and for one in ten by over 0.04 eV (9%). Its effect on the mass differed by under 4% of the mass for nine in ten. "], "members": [{"member": "2% of the Mo sites (3.7×10²⁰ cm⁻³)", "note": "In TASK the undoped host has a valley further into the gap than the edge that is followed.", "r²SCAN": 0.22, "TASK": 0.228, "LAK": 0.221}, {"member": "3.12% of the Mo sites (5.8×10²⁰ cm⁻³)", "note": "In TASK the undoped host has a valley further into the gap than the edge that is followed.", "HSE06": 0.318, "r²SCAN": 0.29, "TASK": 0.301, "LAK": 0.292}, {"member": "4.17% of the Mo sites (7.7×10²⁰ cm⁻³)", "note": "In TASK the undoped host has a valley further into the gap than the edge that is followed.", "HSE06": 0.388, "r²SCAN": 0.351, "TASK": 0.364, "LAK": 0.353}, {"member": "12.5% of the Mo sites (2.3×10²¹ cm⁻³)", "note": "In TASK the undoped host has a valley further into the gap than the edge that is followed."}], "agreement": {"margin": 0.03, "all methods": {"on_each_member's_sign": {"agree": 3, "disagree": 0}, "on_each_pair's_order": {"agree": 3, "disagree": 0}}, "TASK against r²SCAN": {"on_each_member's_sign": {"agree": 3, "disagree": 0}, "on_each_pair's_order": {"agree": 3, "disagree": 0}, "mean_difference": 0.0107, "mean_absolute_difference_as_percent_of_the_mean_size": 3.7, "mean_absolute_difference_in_changes_between_members_as_percent_of_their_mean_size": 3.8}, "LAK against r²SCAN": {"on_each_member's_sign": {"agree": 3, "disagree": 0}, "on_each_pair's_order": {"agree": 3, "disagree": 0}, "mean_difference": 0.00167, "mean_absolute_difference_as_percent_of_the_mean_size": 0.6, "mean_absolute_difference_in_changes_between_members_as_percent_of_their_mean_size": 0.8}, "HSE06 against r²SCAN": {"on_each_member's_sign": {"agree": 2, "disagree": 0}, "on_each_pair's_order": {"agree": 1, "disagree": 0}, "mean_difference": 0.0325, "mean_absolute_difference_as_percent_of_the_mean_size": 10.1, "mean_absolute_difference_in_changes_between_members_as_percent_of_their_mean_size": 14.8}}}, {"quantity": "the holes' optical mass, in free electron masses", "methods_and_checks": ["Plane-wave PAW calculations in VASP 6.6.1 (our patched build) of ordered supercells with the undoped lattice, on r²SCAN's structures (with rVV10 in a layered host), with no spin–orbit coupling. Our own script unfolds their bands onto the host's. The masses missed our check against measured plasma energies: for 10 pairs of host and dopant, HSE06's median error was 32%, and the meta-GGAs' 19 to 34%. In HSE06, Mo in In₂O₃ got no mass, and counts as a miss. P in Ge was within 1%, Sn in In₂O₃ about 10% too light, C in GaAs 45% too heavy, and Nb in SrTiO₃ 65% too light. Two labs' masses for Al in ZnO themselves differ by a factor of 1.8. Between two shapes of cell, for 120 donors and acceptors in r²SCAN, the dopant's effect on the Fermi level differed by a median of 0.006 eV (2% of its depth), and for one in ten by over 0.04 eV (9%). Its effect on the mass differed by under 4% of the mass for nine in ten."], "members": [{"member": "2% of the Mo sites (3.7×10²⁰ cm⁻³)", "note": "In TASK the undoped host has a valley further into the gap than the edge that is followed.", "r²SCAN": 0.796, "TASK": 0.761, "LAK": 0.793}, {"member": "3.12% of the Mo sites (5.8×10²⁰ cm⁻³)", "note": "In TASK the undoped host has a valley further into the gap than the edge that is followed.", "HSE06": 0.747, "r²SCAN": 0.838, "TASK": 0.801, "LAK": 0.83}, {"member": "4.17% of the Mo sites (7.7×10²⁰ cm⁻³)", "note": "In TASK the undoped host has a valley further into the gap than the edge that is followed.", "HSE06": 0.79, "r²SCAN": 0.88, "TASK": 0.845, "LAK": 0.875}, {"member": "12.5% of the Mo sites (2.3×10²¹ cm⁻³)", "note": "In TASK the undoped host has a valley further into the gap than the edge that is followed.", "HSE06": 0.857, "r²SCAN": 0.962, "TASK": 0.942, "LAK": 0.967}], "agreement": {"margin": 0.07, "all methods": {"on_each_member's_sign": {"agree": 4, "disagree": 0}, "on_each_pair's_order": {"agree": 3, "disagree": 0, "too_close_to_tell": 3}}, "TASK against r²SCAN": {"on_each_member's_sign": {"agree": 4, "disagree": 0}, "on_each_pair's_order": {"agree": 4, "disagree": 0, "too_close_to_tell": 2}, "mean_difference": -0.0318, "mean_absolute_difference_as_percent_of_the_mean_size": 3.7, "mean_absolute_difference_in_changes_between_members_as_percent_of_their_mean_size": 9.4}, "LAK against r²SCAN": {"on_each_member's_sign": {"agree": 4, "disagree": 0}, "on_each_pair's_order": {"agree": 4, "disagree": 0, "too_close_to_tell": 2}, "mean_difference": -0.00275, "mean_absolute_difference_as_percent_of_the_mean_size": 0.6, "mean_absolute_difference_in_changes_between_members_as_percent_of_their_mean_size": 7.6}, "HSE06 against r²SCAN": {"on_each_member's_sign": {"agree": 3, "disagree": 0}, "on_each_pair's_order": {"agree": 1, "disagree": 0, "too_close_to_tell": 2}, "mean_difference": -0.0953, "mean_absolute_difference_as_percent_of_the_mean_size": 10.7, "mean_absolute_difference_in_changes_between_members_as_percent_of_their_mean_size": 12.1}}}, {"quantity": "the holes' optical mass over that of the undoped host's rigid bands with as many, less one, in %", "methods_and_checks": ["Plane-wave PAW calculations in VASP 6.6.1 (our patched build) of ordered supercells with the undoped lattice, on r²SCAN's structures (with rVV10 in a layered host), with no spin–orbit coupling. Our own script unfolds their bands onto the host's. Between two shapes of cell, for 120 donors and acceptors in r²SCAN, the dopant's effect on the Fermi level differed by a median of 0.006 eV (2% of its depth), and for one in ten by over 0.04 eV (9%). Its effect on the mass differed by under 4% of the mass for nine in ten."], "members": [{"member": "2% of the Mo sites (3.7×10²⁰ cm⁻³)", "note": "In TASK the undoped host has a valley further into the gap than the edge that is followed.", "r²SCAN": 3.0, "TASK": 2.0, "LAK": 3.0}, {"member": "3.12% of the Mo sites (5.8×10²⁰ cm⁻³)", "note": "In TASK the undoped host has a valley further into the gap than the edge that is followed.", "HSE06": -2.0, "r²SCAN": 2.0, "TASK": 2.0, "LAK": 2.0}, {"member": "4.17% of the Mo sites (7.7×10²⁰ cm⁻³)", "note": "In TASK the undoped host has a valley further into the gap than the edge that is followed.", "HSE06": 1.0, "r²SCAN": 5.0, "TASK": 5.0, "LAK": 5.0}, {"member": "12.5% of the Mo sites (2.3×10²¹ cm⁻³)", "note": "In TASK the undoped host has a valley further into the gap than the edge that is followed.", "HSE06": -2.0, "r²SCAN": 0.0, "TASK": 1.0, "LAK": 0.0}], "agreement": {"margin": 8.0, "all methods": {"on_each_member's_sign": {"agree": 0, "disagree": 0, "too_close_to_tell": 4}, "on_each_pair's_order": {"agree": 0, "disagree": 0, "too_close_to_tell": 6}}, "TASK against r²SCAN": {"on_each_member's_sign": {"agree": 0, "disagree": 0, "too_close_to_tell": 4}, "on_each_pair's_order": {"agree": 0, "disagree": 0, "too_close_to_tell": 6}, "mean_difference": 0.0, "mean_absolute_difference_as_percent_of_the_mean_size": null, "mean_absolute_difference_in_changes_between_members_as_percent_of_their_mean_size": null}, "LAK against r²SCAN": {"on_each_member's_sign": {"agree": 0, "disagree": 0, "too_close_to_tell": 4}, "on_each_pair's_order": {"agree": 0, "disagree": 0, "too_close_to_tell": 6}, "mean_difference": 0.0, "mean_absolute_difference_as_percent_of_the_mean_size": null, "mean_absolute_difference_in_changes_between_members_as_percent_of_their_mean_size": null}, "HSE06 against r²SCAN": {"on_each_member's_sign": {"agree": 0, "disagree": 0, "too_close_to_tell": 3}, "on_each_pair's_order": {"agree": 0, "disagree": 0, "too_close_to_tell": 3}, "mean_difference": -3.33, "mean_absolute_difference_as_percent_of_the_mean_size": null, "mean_absolute_difference_in_changes_between_members_as_percent_of_their_mean_size": null}}}, {"quantity": "the lattice's mean linear strain over the dopants' density, in Å³", "methods_and_checks": ["r²SCAN+rVV10 in VASP 6.6.1 (our patched build): the stress of an ordered supercell, relaxed at the undoped lattice, over the host's stiffness. Against measured lattices, for 17 dopants in Si, Ge, diamond, GaAs, GaSb and two oxides, the median error in the strain over the dopants' density was 0.25 Å³, or 9%, with every sign right, which passed our check. In those oxides, Nb's in SrTiO₃ was 1% too large, and Sn's in In₂O₃ 37% too small. It has no layered host."], "members": [{"member": "2% of the Mo sites (3.7×10²⁰ cm⁻³)", "note": "In TASK the undoped host has a valley further into the gap than the edge that is followed.", "r²SCAN+rVV10": -3.35}, {"member": "3.12% of the Mo sites (5.8×10²⁰ cm⁻³)", "note": "In TASK the undoped host has a valley further into the gap than the edge that is followed.", "r²SCAN+rVV10": -3.15}, {"member": "4.17% of the Mo sites (7.7×10²⁰ cm⁻³)", "note": "In TASK the undoped host has a valley further into the gap than the edge that is followed.", "r²SCAN+rVV10": -2.89}, {"member": "12.5% of the Mo sites (2.3×10²¹ cm⁻³)", "note": "In TASK the undoped host has a valley further into the gap than the edge that is followed.", "r²SCAN+rVV10": -1.61}]}, {"quantity": "the strain across c over the dopants' density, in Å³", "methods_and_checks": ["r²SCAN+rVV10 in VASP 6.6.1 (our patched build): the stress of an ordered supercell, relaxed at the undoped lattice, over the host's stiffness. Against measured lattices, for 17 dopants in Si, Ge, diamond, GaAs, GaSb and two oxides, the median error in the strain over the dopants' density was 0.25 Å³, or 9%, with every sign right, which passed our check. In those oxides, Nb's in SrTiO₃ was 1% too large, and Sn's in In₂O₃ 37% too small. It has no layered host."], "members": [{"member": "2% of the Mo sites (3.7×10²⁰ cm⁻³)", "note": "In TASK the undoped host has a valley further into the gap than the edge that is followed.", "r²SCAN+rVV10": 1.66}, {"member": "3.12% of the Mo sites (5.8×10²⁰ cm⁻³)", "note": "In TASK the undoped host has a valley further into the gap than the edge that is followed.", "r²SCAN+rVV10": 1.61}, {"member": "4.17% of the Mo sites (7.7×10²⁰ cm⁻³)", "note": "In TASK the undoped host has a valley further into the gap than the edge that is followed.", "r²SCAN+rVV10": 1.51}, {"member": "12.5% of the Mo sites (2.3×10²¹ cm⁻³)", "note": "In TASK the undoped host has a valley further into the gap than the edge that is followed.", "r²SCAN+rVV10": 0.82}]}, {"quantity": "the strain along c over the dopants' density, in Å³", "methods_and_checks": ["r²SCAN+rVV10 in VASP 6.6.1 (our patched build): the stress of an ordered supercell, relaxed at the undoped lattice, over the host's stiffness. Against measured lattices, for 17 dopants in Si, Ge, diamond, GaAs, GaSb and two oxides, the median error in the strain over the dopants' density was 0.25 Å³, or 9%, with every sign right, which passed our check. In those oxides, Nb's in SrTiO₃ was 1% too large, and Sn's in In₂O₃ 37% too small. It has no layered host."], "members": [{"member": "2% of the Mo sites (3.7×10²⁰ cm⁻³)", "note": "In TASK the undoped host has a valley further into the gap than the edge that is followed.", "r²SCAN+rVV10": -13.36}, {"member": "3.12% of the Mo sites (5.8×10²⁰ cm⁻³)", "note": "In TASK the undoped host has a valley further into the gap than the edge that is followed.", "r²SCAN+rVV10": -12.69}, {"member": "4.17% of the Mo sites (7.7×10²⁰ cm⁻³)", "note": "In TASK the undoped host has a valley further into the gap than the edge that is followed.", "r²SCAN+rVV10": -11.71}, {"member": "12.5% of the Mo sites (2.3×10²¹ cm⁻³)", "note": "In TASK the undoped host has a valley further into the gap than the edge that is followed.", "r²SCAN+rVV10": -6.47}]}]}